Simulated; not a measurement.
{"formula": "ZnGeAs2", "space_group": "I-42d", "property": "surface energy and band edges", "of": {"face": "(0 0 1)", "terminations": ["ZnGe, with 2 As at 1.40 Å beneath it as cut", "2 As, with ZnGe at 1.40 Å beneath it as cut"]}, "method": {"name": "r²SCAN on a slab", "program": "dft"}, "notes": ["The cut breaks 6.2 Ge–As (2.44 Å) and 6.2 Zn–As (2.45 Å) bonds per nm², for the two new faces together.", "The slab's two sides differ, so its energy and stress are their means, and any pair of numbers is in the order of the terminations.", "The slab is bare and stoichiometric. A learned potential (PET-OMat) chose its cut."], "caution": "Some of these results are doubtful; see the notes after them.", "values": {"mean_surface_energy_J_per_m2": null, "ionisation_energy_eV": null, "electron_affinity_eV": null}, "structure": {"cell": {"a": 5.672, "c": 11.203}, "sites": [["Zn", "4a", 0, 0, 0], ["Ge", "4b", 0, 0, 0.5], ["As", "8d", 0.2509, 0.25, 0.125]], "relaxed_in": "r²SCAN", "starting_structure": "a measured one from the Crystallography Open Database", "slab": {"atoms": 64, "thickness_A": 22.4, "surface_cell": {"a": 8.02, "b": 8.02, "gamma": 90.0}}}, "ground_state": {"method": "r²SCAN", "program": "dft", "energy_above_hull_meV_per_atom": 0, "magnetic_order": "none"}, "notes_on_the_results": {"notes": ["As cut, the slab has an electric field inside, from a polar cut or from charge that passes between its sides, and it wasn't relaxed. Another termination of this face needn't have one. Such a field tilts a slab's levels, and makes its energy depend on its thickness. So its figures are unreliable, and none is given as a value.", "The remaining notes are on the crystal's structure and ground state.", "Only estimates put some other structures of this formula higher, so one may still be lower. They rest partly on a stored DFT result in the DFT code's r²SCAN+rVV10, shifted by a fit to the scale of the DFT code's r²SCAN, and partly on a structure that a learned potential relaxed, and DFT didn't.", "At its size, the gap in r²SCAN is typically 20 to 40% too narrow, by our tests, and can be under half the real one."], "on_the_method": {"known_error": "None applies, since it gives no value."}}, "run_times": {"this_property": ["The learned potential PET-OMat, screening and relaxations of candidate slabs, 3 runs (at most 128 atoms): from 63 s (1 face) to 3.5 min (13 faces) on 16 vCPUs, summing to 5.7 min.", "r²SCAN relaxation in a fixed cell, 11 runs (cell with vacuum): from 2.1 min (24 atoms, 16 k-points, 3 steps) to 42 min (48 atoms, 12 k-points, 17 steps) on 16 vCPUs, summing to 2.4 h.", "r²SCAN single point, 23 runs: from 11 s (24 atoms, 12 k-points, cell with vacuum) to 65 min (64 atoms, 48 k-points, cell with vacuum) on 16 vCPUs, summing to 2.3 h.", "r²SCAN single point, 7 runs: from 12 s (8 atoms, 175 k-points) to 94 s (8 atoms, 1,040 k-points) on 4 vCPUs (AMD EPYC), summing to 4.3 min.", "r²SCAN single point with band energies, 4 runs (cell with vacuum): from 4.4 min (40 atoms, 25 k-points, bands at 20 k-points) to 20 min (64 atoms, 15 k-points, bands at 18 k-points) on 16 vCPUs, summing to 47 min.", "r²SCAN single point with band energies, 2 runs (8 atoms, bands at 1 k-point): 4 s (75 k-points) and 6 s (5×5×5 k-mesh) on 4 vCPUs (AMD EPYC).", "HSE06 single point with band energies (8 atoms, 75 k-points, bands at 2 k-points): 97 s on 16 vCPUs (Intel Xeon).", "HSE06 single point, 4 runs (cell with vacuum): from 3.0 min (24 atoms, 9 k-points) to 1.8 h (48 atoms, 6 k-points) on 16 vCPUs, summing to 3.1 h.", "HSE06 single point (48 atoms, 6 k-points, cell with vacuum): 53 min on 32 vCPUs (Intel Xeon).", "Together these used 168 vCPU-hours.", "These runs were for 6 cuts of its faces together."]}}